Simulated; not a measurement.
{"formula": "ZnTe", "space_group": "F-43m", "property": "relaxed structure and ground state", "method": {"name": "BEEF-vdW", "program": "VASP 6.6.1", "in_general": "The crystal is relaxed with density functional theory in VASP, a plane-wave PAW code, using BEEF-vdW, a nonlocal van der Waals functional that was trained on molecules, solids and surfaces, with spin. DFT starts from a learned potential's guess (PET-MAD or PET-OMat) where that lies near the starting structure, and from the starting structure too where the guess goes far. A few collinear magnetic orders are tried wherever a moment survives, and the relaxation keeps the starting symmetry unless such an order lowers it. All this is at 0 K, for perfectly ordered crystals, without zero-point energy, spin–orbit coupling or a Hubbard U. VASP gives the energies, forces and stresses, and our own optimiser moves the atoms and the cell, with the stress corrected for the finite cutoff.", "caveats": ["Spin–orbit coupling, which is left out, may narrow this gap. In our tests on 257 tellurides, pooled over methods from PBE and r²SCAN to hybrids and G₀W₀, it took 0.2 eV off the gap in the median, and up to 0.6."]}, "values": {"volume_Å3_per_atom": 30.24, "density_g_per_cm3": 5.3, "formation_energy_eV_per_atom": -0.48, "band_gap_eV": 0.97, "least_direct_gap_eV": 0.97, "magnetic_order": "none"}, "structure": {"cell": {"a": 6.231}, "sites": [["Zn", "4a", 0, 0, 0], ["Te", "4c", 0.25, 0.25, 0.25]], "relaxed_in": "BEEF-vdW", "starting_structure": "a measured one from the Crystallography Open Database", "before_relaxation": {"space_group": "F-43m", "cell": {"a": 6.079}, "sites": [["Zn", "4a", 0, 0, 0], ["Te", "4c", 0.25, 0.25, 0.25]]}}, "measured": ["Measured at an unlisted temperature: a = 6.089 Å (Juza et al., Zeitschrift für anorganische und allgemeine Chemie 285, 61, 1956; COD 1540181). The relaxed volume is 7.2% larger.", "The calculation began from the structure of COD 1523214 (Baudour et al., Journal of Physics and Chemistry of Solids, 1989, doi:10.1016/0022-3697(89)90493-9)."], "notes_on_the_results": {"notes": ["Relaxed ZnTe: space group F-43m, 2 atoms in the primitive cell, 30.24 Å³ per atom, 5.30 g/cm³", "Neighbours: Zn has 4 Te at 2.70 Å [ZnTe₄ tetrahedron]. Te has 4 Zn at 2.70 Å.", "Formation energy: −0.480 eV per atom, from hcp Zn (space group P6_3/mmc) and trigonal Te (space group P3_121).", "Magnetism: no moments survive from a start with parallel spins.", "Band gap (BEEF-vdW): 0.97 eV, direct, at Γ. Spin–orbit coupling, which is left out, may narrow this gap. In our tests on 257 tellurides, pooled over methods from PBE and r²SCAN to hybrids and G₀W₀, it took 0.2 eV off the gap in the median, and up to 0.6."]}, "run_times": {"this_calculation": ["VASP, BEEF-vdW single point, 3 runs (2 atoms): from 11 s (7×7×7 k-mesh) to 12 s (1,024 k-points) on 16 vCPUs (Intel Xeon), summing to 35 s.", "The learned potential PET-OMat, finite-difference Hessian to precondition DFT's relaxation, 2 runs (2 atoms): 8 to 9 s each on 4 vCPUs (AMD EPYC).", "VASP, BEEF-vdW relaxation, 2 runs (2 atoms, 3 steps): 28 s (5×5×5 k-mesh) and 34 s (6×6×6 k-mesh) on 16 vCPUs.", "VASP, BEEF-vdW single point with band energies (2 atoms, 7×7×7 k-mesh, bands at 74 k-points): 17 s on 16 vCPUs (Intel Xeon).", "Together these used 32 vCPU-minutes."]}}